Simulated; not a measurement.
{"formula": "CsPb2Br5", "space_group": "I4/mcm", "property": "Bader charges", "method": {"name": "r²SCAN+rVV10, with Bader's analysis of the density", "program": "our DFT code", "known_error": "In our tests on over 100 crystals, our DFT code's and VASP's mean charges of an element differed by 0.01 e in the median, and by about 0.3 e at most, in perchlorates, where our DFT code's match a calculation with all the electrons."}, "notes": ["A Bader charge is not an oxidation state: in a salt it's usually smaller, and in an alloy it also counts how the atoms share the space.", "Our own script averages the atoms' charges, and gives any maximum of the density on a bond between two like atoms of a non-metal or metalloid to those atoms.", "The values leave out spin–orbit coupling.", "The remaining notes are on the crystal's structure and ground state.", "Without spin–orbit coupling, the gap in r²SCAN+rVV10 of a halide of Tl or Pb is typically about 10% too narrow.", "With spin–orbit coupling a gap in r²SCAN+rVV10 is usually too narrow, so it needn't be nearer the real one than the gap without."], "structure": {"cell": {"a": 8.452, "c": 14.983}, "sites": [["Cs", "4a", 0, 0, 0.25], ["Pb", "8h", 0.1653, 0.6653, 0], ["Br", "4c", 0, 0, 0], ["Br", "16l", 0.1527, 0.6527, 0.3691]], "relaxed_in": "r²SCAN+rVV10", "starting_structure": "a calculated one from the Materials Project"}, "values": {"mean_charges_e": {"Cs": 0.84, "Pb": 1.2, "Br": -0.65}, "mean_basin_volumes_Å3": {"Cs": 36.2, "Pb": 24.2, "Br": 36.6}}, "ground_state": {"method": "r²SCAN+rVV10", "program": "our DFT code", "energy_above_hull_meV_per_atom": 0, "magnetic_order": "none"}, "run_times": {"this_property": ["Our DFT code, r²SCAN+rVV10 single point with Bader charges (16 atoms, 75 k-points): 39 s on 4 vCPUs (Intel Xeon)."]}}